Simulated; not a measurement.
{"formula": "Sc4Au5Zn", "space_group": "P4/mmm", "property": "Mössbauer parameters", "of": {"nucleus": "197Au"}, "method": {"name": "r²SCAN", "program": "dft", "known_error": "Those of linear gold(I) were 11 to 38% too small, and those of square-planar gold(III) up to 1.9 mm/s off, most of all where the measured one is near zero."}, "notes": ["Spin–orbit coupling is left out, which can move the gradients at and beside Au. In our tests it moved some heavy elements' by next to nothing, and Bi's in Bi₂Se₃ by over half.", "The line was fitted to shifts from −1.47 to +2.45 mm/s, so one outside that range may be further off."], "caution": "Some of these results are doubtful; see the notes after them.", "structure": {"cell": {"a": 3.361, "c": 16.492}, "sites": [["Sc", "2g", 0, 0, 0.1031], ["Sc", "2g", 0, 0, 0.3115], ["Au", "1c", 0.5, 0.5, 0], ["Au", "2h", 0.5, 0.5, 0.2053], ["Au", "2h", 0.5, 0.5, 0.4092], ["Zn", "1b", 0, 0, 0.5]], "relaxed_in": "r²SCAN", "starting_structure": "a calculated one from the Alexandria database"}, "values": {"sites": {"Au1": {"isomer_shift_mm_per_s": null, "quadrupole_splitting_mm_per_s": -0.09, "Vzz_1e21_V_per_m2": -0.85, "asymmetry": 0, "Vzz_axis": "along c"}, "Au2": {"isomer_shift_mm_per_s": null, "quadrupole_splitting_mm_per_s": 0.36, "Vzz_1e21_V_per_m2": 3.36, "asymmetry": 0, "Vzz_axis": "along c"}, "Au3": {"isomer_shift_mm_per_s": null, "quadrupole_splitting_mm_per_s": -0.93, "Vzz_1e21_V_per_m2": -8.75, "asymmetry": 0, "Vzz_axis": "along c (towards a neighbouring Au)"}}}, "ground_state": {"method": "r²SCAN", "program": "dft", "energy_above_hull_meV_per_atom": 53, "magnetic_order": "none"}, "notes_on_the_results": {"notes": ["The parameters are for atoms at rest. Velocities are for the γ ray of 77.3 keV. The splitting has the sign of eQVzz, for the ground level's tabulated quadrupole moment Q of +547 mb (Stone, IAEA, INDC(NDS)-0833, 2021). A site's number counts its element's sites in the structure's order.", "At Au1 the isomer shift comes out as +5.70 mm/s.", "At Au1, a coarser mesh of k-points changes the quadrupole splitting by 0.01 mm/s.", "At Au2 the isomer shift comes out as +5.60 mm/s.", "At Au3 the isomer shift comes out as +4.90 mm/s.", "By Löwdin's projections in the DFT code, Au1's d orbitals hold 9.60 electrons, and dxy + dx²−y² − (dxz + dyz)/2 − dz² is 0.00, with z along the axis of Vzz; Au2's d orbitals hold 9.61 electrons, and dxy + dx²−y² − (dxz + dyz)/2 − dz² is −0.01, with z along the axis of Vzz; Au3's d orbitals hold 9.67 electrons, and dxy + dx²−y² − (dxz + dyz)/2 − dz² is 0.00, with z along the axis of Vzz. These counts move charge from anions to cations, so they compare only between sites with like neighbours, and to about 0.03 electron. A positive imbalance makes Vzz more positive, but uneven p orbitals, which aren't counted, often outweigh it.", "The isomer shift is against a source in Pt, from the density at the nucleus by a straight line that is fitted to the measured shifts of 12 sites. It misses those by nearly a fifth of their range, so the shift isn't given as a value."]}, "run_times": {"this_property": ["r²SCAN single point with electric field gradients (10 atoms, 2,166 k-points): 2.2 min on 4 vCPUs (Intel Xeon).", "r²SCAN single point with electric field gradients on a coarser k-mesh as a check (10 atoms, 1,024 k-points): 83 s on 4 vCPUs (Intel Xeon).", "r²SCAN single point (10 atoms, 484 k-points): 27 s on 4 vCPUs (AMD EPYC).", "Together these used 16 vCPU-minutes."]}}